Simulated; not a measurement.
{"formula": "Ti2Ni2Rh2GaAl", "space_group": "P-4m2", "property": "electric field gradients and quadrupole couplings", "method": {"name": "r²SCAN", "program": "our DFT code", "known_error": "In our tests on 74 crystals, 83 quadrupole couplings of various elements lay typically 10% from the measured ones, and within 25% four times in five, though small ones can be far off."}, "notes": ["The gradients are for atoms at rest. Vzz is the tensor's principal value of largest size. A coupling is the size of eQVzz/h, for the isotope's tabulated quadrupole moment Q (Stone, IAEA, INDC(NDS)-0833, 2021). A site's number counts its element's sites in the structure's order.", "The gradient at Ni is less sure than the known error says. In our repeats of gradients over 0.3 × 10²¹ V/m² that passed our other checks, our DFT code's and VASP's sizes differed by over a quarter at 17 of 48 sites of Ni and 12 of 44 of Ir, against 4% of all others."], "caution": "Some of these results are doubtful; see the notes after them.", "values": {"sites": {"Ti1": {"Vzz_1e21_V_per_m2": -0.29, "asymmetry": 0.0, "isotope": "49Ti", "quadrupole_coupling_size_MHz": 1.73, "highest_NQR_line_MHz": 0.371}, "Ti2": {"Vzz_1e21_V_per_m2": 0.46, "asymmetry": 0.0, "isotope": "49Ti", "quadrupole_coupling_size_MHz": 2.77, "highest_NQR_line_MHz": 0.593}, "Ni": {"Vzz_1e21_V_per_m2": -4.09, "asymmetry": 0.16, "isotope": "61Ni", "quadrupole_coupling_size_MHz": 16.0, "highest_NQR_line_MHz": 8.05}, "Rh": {"Vzz_1e21_V_per_m2": -3.78, "asymmetry": 0.16}, "Ga": {"Vzz_1e21_V_per_m2": 1.75, "asymmetry": 0.0, "isotope": "69Ga", "quadrupole_coupling_size_MHz": 7.23, "highest_NQR_line_MHz": 3.61}, "Al": {"Vzz_1e21_V_per_m2": 0.27, "asymmetry": 0.0, "Vzz_axis": "along c", "isotope": "27Al", "quadrupole_coupling_size_MHz": 0.943, "highest_NQR_line_MHz": 0.283}}}, "structure": {"cell": {"a": 3.918, "c": 6.936}, "sites": [["Ti", "1a", 0, 0, 0], ["Ti", "1c", 0.5, 0.5, 0.5], ["Ni", "2g", 0, 0.5, 0.2492], ["Rh", "2g", 0, 0.5, 0.7472], ["Ga", "1b", 0.5, 0.5, 0], ["Al", "1d", 0, 0, 0.5]], "relaxed_in": "r²SCAN", "starting_structure": "a calculated one from the Open Quantum Materials Database"}, "ground_state": {"method": "r²SCAN", "program": "our DFT code", "energy_above_hull_meV_per_atom": 56, "magnetic_order": "none"}, "notes_on_the_results": {"notes": ["By Löwdin's projections, Al's p orbital along the axis of Vzz holds 0.90 electrons, and the two across it 0.87 each on average. These counts move charge from anions to cations, so they compare only between sites with like neighbours, and to about 0.03 electron. In our tests an imbalance of under 0.2 electron followed the gradient poorly.", "At Ti1, Ti2, Ni, Rh and Ga, a coarser mesh of k-points may change the gradient by up to a quarter, or by 0.04 × 10²¹ V/m² where it is small.", "The remaining notes are on the crystal's structure and ground state.", "The crystal's relaxation moved far from the starting structure."]}, "run_times": {"this_property": ["Our DFT code, r²SCAN single point with electric field gradients (8 atoms, 3,600 k-points): 23 s on 16 vCPUs (AMD EPYC).", "Our DFT code, r²SCAN single point with electric field gradients (8 atoms, 1,728 k-points): 53 s on 4 vCPUs (AMD EPYC).", "Our DFT code, r²SCAN single point (8 atoms, 810 k-points): 37 s on 4 vCPUs (AMD EPYC).", "Together these used 12 vCPU-minutes."]}}